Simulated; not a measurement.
{"formula": "Sr3BiP", "space_group": "Pnma", "property": "electronic permittivity and Born charges", "method": {"name": "HSE06 perturbation theory, with the ions held, on the structure from r²SCAN+rVV10", "program": "dft", "known_error": "In our tests of HSE06 on 19 crystals without moments, the electronic permittivity was typically 2% from the measured one, and at worst 35% too low."}, "notes": ["The indices and the reflectance, at normal incidence, hold well below the gap and above the vibrations, and the polarisability is by Clausius and Mossotti's relation. A single permittivity is a mean over directions, and the single index and the reflectance follow from the mean electronic permittivity. The principal indices are listed lowest first, and the birefringence is their spread.", "Tensors have x along a and y in the plane of a and b, and a Born tensor is that of the atom at its site's listed position, with a row for each direction of the field. An element's sites are numbered in the structure's order.", "The structure's stability wasn't tested in HSE06.", "The values leave out spin–orbit coupling.", "The remaining notes are on the crystal's structure and ground state.", "Without spin–orbit coupling, the gap in r²SCAN+rVV10 of a compound of Pb, Bi or Po can be far wider than the real one, as it is in PbTe and Bi₂Te₃.", "With spin–orbit coupling a gap in r²SCAN+rVV10 is usually too narrow, so it needn't be nearer the real one than the gap without."], "caution": "Some of these results are doubtful; see the notes after them.", "structure": {"cell": {"a": 8.311, "b": 11.267, "c": 7.872}, "sites": [["Sr", "4c", 0.043, 0.25, 0.1076], ["Sr", "8d", 0.1959, 0.0546, 0.6923], ["Bi", "4c", 0.4317, 0.25, 0.9802], ["P", "4a", 0, 0, 0]], "relaxed_in": "r²SCAN+rVV10", "starting_structure": "a guess, made by putting other elements into another crystal's structure, and relaxing or resizing it with learned potentials"}, "values": {"electronic_permittivity": 7.78, "refractive_index": 2.79, "principal_refractive_indices": [2.758, 2.784, 2.829], "birefringence": 0.071, "reflectance_below_the_gap": 0.223, "electronic_polarisability_Å3_per_formula_unit": 30.5, "electronic_permittivity_tensor": [[8.0, 0, 0], [0, 7.75, 0], [0, 0, 7.6]], "born_charges_e": [{"site": "Sr1", "mean": 2.06, "tensor": [[2.03, 0, -0.35], [0, 2.14, 0], [-0.28, 0, 2.0]]}, {"site": "Sr2", "mean": 2.16, "tensor": [[2.25, 0.08, -0.03], [0.01, 2.13, 0.43], [0.01, 0.38, 2.11]]}, {"site": "Bi", "mean": -2.94, "tensor": [[-3.01, 0, -0.07], [0, -2.95, 0], [0.07, 0, -2.85]]}, {"site": "P", "mean": -3.45, "tensor": [[-3.53, -0.18, 0.28], [-0.33, -3.46, -0.16], [-0.21, 0.35, -3.37]]}]}, "ground_state": {"method": "r²SCAN+rVV10", "program": "dft", "energy_above_hull_meV_per_atom": 0, "magnetic_order": "none"}, "notes_on_the_results": {"notes": ["Those differ slightly, which adds to the error of any difference between the runs, and can by itself fail a check.", "The field's k-mesh was a little too coarse. So HSE06's response is corrected by two thirds of the change that r²SCAN shows from that mesh to a converged one, since HSE06's electronic permittivity changed by about that share in our tests. Uncorrected, the mean electronic permittivity is 7.71.", "Where the gap without exact exchange is narrow or closed, as it is here, HSE06's electronic permittivity can be far off."]}, "run_times": {"this_property": ["HSE06 single point (20 atoms, 18 k-points): 46 s on 16 vCPUs (AMD EPYC).", "HSE06 DFPT permittivity and Born charges with their ground state (20 atoms, 18 k-points): 36 min on 32 vCPUs (Intel Xeon).", "r²SCAN DFPT permittivity and Born charges with their ground state (20 atoms, 18 k-points): 4.3 min on 16 vCPUs (Intel Xeon).", "r²SCAN DFPT permittivity and Born charges with their ground state (20 atoms, 36 k-points, 144-point k-mesh for the density and further k-points of its own for the field's response): 2.8 min on 16 vCPUs (AMD EPYC).", "Together these used 21 vCPU-hours."]}}